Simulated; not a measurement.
{"formula": "Fe3Ge", "space_group": "Pm-3m", "property": "magnetic moments under pressure", "method": {"name": "r²SCAN, from cells of slightly less and more volume with the shape and atoms relaxed, at 0 K", "program": "dft", "known_error": "In our tests of r²SCAN on three strongly magnetic metals, the net moment's fall with pressure was within 12% of the measured one in two of them, but three times too small in YFe₂, and in 29 crystals whose d ln m/d ln V was 1 or more, another meta-GGA found no magnetic order in half, and typically differed by a factor of two in the rest."}, "notes": ["The remaining notes are on the crystal's structure and ground state.", "r²SCAN can give a metal moments that are too large, or that the real one lacks, and can choose the wrong order."], "caution": "The crystal's structure or ground state is in some doubt; see the notes after the results.", "structure": {"cell": {"a": 3.663}, "sites": [["Fe", "3c", 0, 0.5, 0.5], ["Ge", "1a", 0, 0, 0]], "relaxed_in": "r²SCAN", "starting_structure": "a calculated one from the Materials Project"}, "values": {"log_moment_slope_with_log_volume": 0.6, "hydrostatic_bulk_modulus_GPa": 164}, "ground_state": {"method": "r²SCAN", "program": "dft", "energy_above_hull_meV_per_atom": 0, "magnetic_order": "ferromagnetic"}, "notes_on_the_results": {"notes": ["With 2% less and more volume (steps of 0.02 in ln V), and the shape and atoms relaxed, in the same magnetic order, the pressure changes by +3.47 and −3.11 GPa, which is a bulk modulus of 164 GPa.", "The integral of the spin density's size, which is 2.17 μB per atom, changes by −1.19% when squeezed and by +1.20% when stretched, so d ln m/d ln V is 0.60. The net moment changes by −0.070 and +0.074 μB per formula unit.", "The remaining notes are on the crystal's structure and ground state.", "Only estimates put some other structures of this formula higher, so one may still be lower. They rest partly on a stored DFT result in the DFT code's r²SCAN, and partly on a structure that a learned potential relaxed, and DFT didn't."]}, "run_times": {"this_property": ["r²SCAN relaxation in a fixed cell, 3 runs (4 atoms, 4,394 k-points, spin-polarised, 1 step): 12 to 19 s each on 16 vCPUs (AMD EPYC), summing to 43 s."]}}